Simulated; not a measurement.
{"formula": "MgPd8Cu2", "space_group": "C2/m", "property": "relaxed structure and formation energy", "method": {"name": "r²SCAN", "program": "dft", "known_error": "On alloys and other crystals with few anions or none in our tests, it missed measured formation enthalpies by 0.05 eV per atom and volumes by 1.5% on average. Its competing phases and elements may have used any of our builds. Put on one zero, their energies agreed within 0.13 meV per atom in nine of ten, but about one magnetic run in fifty ended in another state."}, "notes": ["A learned potential took the relaxation's first steps, and DFT finished it. No distortion of lower symmetry was looked for, except any that an order of spins or orbitals brings, so the crystal may be unstable against one.", "The hull is built from a list of measured and predicted phases of these elements, in the same method. Most of those were relaxed by a learned potential and then loosely by DFT, which in a few left the potential's cell as it was.", "In our tests the cohesive energies of 22 transition metals missed by 0.4 eV per atom on average, and a compound carries its elements' errors in proportion.", "The states at the Fermi level are averaged over about 0.1 eV.", "A label such as Pd1 counts that element's sites, in the structure's order.", "The formation energy is relative to hcp Mg, fcc Pd (ferromagnetic in r²SCAN, unlike the real metal; the moments lower that metal by about 10 meV per Pd atom) and fcc Cu.", "Our list of phases has no other structure of this formula, so none was compared."], "structure": {"cell": {"a": 13.797, "b": 3.882, "c": 6.203, "beta": 107.07}, "sites": [["Mg", "2a", 0, 0, 0], ["Pd", "4i", 0.0965, 0, 0.4602], ["Pd", "4i", 0.1825, 0, 0.9156], ["Pd", "4i", 0.3585, 0, 0.8031], ["Pd", "4i", 0.4525, 0, 0.2708], ["Cu", "4i", 0.2725, 0, 0.3627]], "relaxed_in": "r²SCAN", "before_relaxation": {"source": "a calculated one from the Alexandria database", "space_group": "C2/m", "cell": {"a": 13.966, "b": 3.938, "c": 6.245, "beta": 106.69}, "sites": [["Mg", "2a", 0, 0, 0], ["Pd", "4i", 0.0962, 0, 0.4594], ["Pd", "4i", 0.1825, 0, 0.9148], ["Pd", "4i", 0.3593, 0, 0.8049], ["Pd", "4i", 0.4527, 0, 0.2713], ["Cu", "4i", 0.2725, 0, 0.3627]]}}, "values": {"formation_energy_eV_per_atom": -0.215, "energy_above_hull_meV_per_atom": 18, "cohesive_energy_eV_per_atom": 4.06, "band_gap_eV": 0.0, "states_at_fermi_level_per_eV_per_atom": 0.96, "unenhanced_sommerfeld_coefficient_mJ_per_K2_per_mol_of_atoms": 2.27, "density_g_per_cm3": 10.49, "volume_Å3_per_atom": 14.43, "magnetic_order": "none", "dimensions_of_bonding": 3, "is_polar": false, "nearest_neighbours_Å": {"Pd–Cu": 2.64, "Pd–Pd": 2.68, "Mg–Pd": 2.72}, "neighbours": {"Mg": "12 Pd (2 at 2.72 and 10 at 2.77 Å) [cuboctahedron]", "Pd1": "3 Cu (2 at 2.66 and 1 at 2.67 Å), 8 Pd at 2.72 to 2.85 Å and 1 Mg at 2.77 Å [cuboctahedron]", "Pd2": "8 Pd at 2.68 to 2.78 Å, 3 Cu (1 at 2.69 and 2 at 2.79 Å) and 1 Mg at 2.72 Å [cuboctahedron]", "Pd3": "3 Cu (1 at 2.64 and 2 at 2.65 Å), 7 Pd (3 at 2.72, 3 at 2.78 and 1 at 2.81 Å) and 2 Mg at 2.77 Å [cuboctahedron]", "Pd4": "9 Pd at 2.70 to 2.81 Å, 1 Cu at 2.71 Å and 2 Mg at 2.77 Å [cuboctahedron]", "Cu": "10 Pd at 2.64 to 2.79 Å and 2 Cu at 2.77 Å [cuboctahedron]"}, "shortest_distances_of_other_pairs_Å": {"Mg–Cu": 3.77, "Mg–Mg": 3.88}, "lowest_mixture_of_other_formulas": [{"formula": "MgPd7", "space_group": "Fm-3m", "share_of_atoms": 0.606, "formation_energy_eV_per_atom": -0.263, "structure_is_by_analogy": true}, {"formula": "PdCu", "space_group": "Pm-3m", "share_of_atoms": 0.212, "formation_energy_eV_per_atom": -0.124, "structure_is_from": "the Materials Project"}, {"formula": "MgPd6Cu5", "space_group": "Cmmm", "share_of_atoms": 0.182, "formation_energy_eV_per_atom": -0.258, "structure_is_from": "OQMD"}], "energy_above_that_mixture_meV_per_atom": 18}, "notes_on_the_results": {"notes": ["The relaxed crystal is itself among the listed phases, one from Alexandria.", "No lower state came from starting with parallel or opposed spins. The first, coarse run had moments, which died in the relaxation."]}, "run_times": {"relaxation_and_ground_state": ["The learned potential PET-MAD, first guess at the structure, which DFT may not use (11 atoms): 11 s on 4 vCPUs (Intel Xeon).", "r²SCAN single point, 2 runs (11 atoms): 16 s (225 k-points, light settings) and 18 s (72 k-points, spin-polarised) on 4 vCPUs (AMD EPYC).", "r²SCAN single point, 11 runs (11 atoms): from 10 s to 18 s (both of those: 225 k-points, spin-polarised, light settings) on 16 vCPUs (AMD EPYC), summing to 2.6 min.", "r²SCAN relaxation, 2 runs (11 atoms, 240 k-points, spin-polarised, 6 steps): 39 s each on 16 vCPUs (AMD EPYC).", "r²SCAN single point with band energies (11 atoms, 336 k-points, bands at 404 k-points): 15 s on 16 vCPUs (AMD EPYC).", "Together these used 69 vCPU-minutes."]}}